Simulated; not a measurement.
{"molecule": "FeF(CO)2", "what": "The cross section and rate for the ionisation of dicarbonylfluoroiron by electrons, with its polarisability, in the gas", "formula": "C2FFeO2", "ligands": {"CO": "carbonyl"}, "about": "Each species is calculated as one molecule in vacuum, in its lowest form found. Molecules are chosen to fill series, and some have never been made.", "series": ["The ions of MF(CO)2, in the gas", "The ions of Fe(CO)2X, in the gas", "The ions of FeFₙ(CO)2, in the gas", "The ions of FeF(CO)ₙ, in the gas"], "method": {"structure": "The lowest form found of the neutral, a quartet, from starts that the learned potential OrbMol-v2 proposed. It was relaxed in ωB97X-D3(BJ), in PySCF.", "cross_section": "The binary-encounter-Bethe (BEB) model of Kim and Rudd (Phys. Rev. A 50, 3954), a formula with no fitted constant, on the binding and kinetic energies of Hartree–Fock orbitals from PySCF 2.15.1. Those are in def2-TZVP. The level with the largest share (80%) of the orbital that ωB97X-D3(BJ)'s ion lacks is moved to ωB97M-V's vertical ionisation energy, as is any that lies above that, and the others keep Hartree–Fock's energies, which are often too deep. The rates depend strongly on those levels, so they're rougher than the peak. It's the total over all the ions that a collision gives, but leaves out excitation followed by autoionisation. Orbitals of like energies are listed together. Atoms beyond Ne have that basis uncontracted, and SBKJC core potentials, after Huo and Kim (Chem. Phys. Lett. 319, 576). Ionisation from those cores is left out.", "on_G₀W₀'s_levels": "The same sum, on ωB97X-D3(BJ)'s orbitals in that basis, with their binding energies from PySCF's G₀W₀ (density-fitted, by analytic continuation), and with no level moved. Each estimates a band of the photoelectron spectrum, without spin–orbit coupling, though beyond about 20 eV a real band often breaks up into satellites. Levels that DFT puts deeper than 40 eV only keep DFT's energies, and are marked so. A level's make-up is Löwdin's, in the free atoms' orbitals. Each spin has levels of its own, which only roughly stand for the ion's multiplets.", "dipole_and_polarisability": "ωB97M-V without its VV10 term, in PySCF, with all electrons in x2c-TZVPPall and diffuse functions. The polarisability is the electronic part alone, from the dipole in small static fields."}, "checks_against_measurements": ["On 1 measured peak cross section of a transition metal's compound, BEB on Hartree–Fock's levels is off by 0.30 Å² (2.0%), but that is too few to judge. BEB on G₀W₀'s levels is off by 9.7%.", "The rates, and the cross sections away from the peak, aren't checked.", "On 23 measured first photoelectron bands of transition metals' compounds (mostly closed shells), G₀W₀ is off by a mean of 0.25 eV (2.6%) and at most 0.7 eV, which passes the limit of 5% that was set beforehand. Their deeper levels aren't checked.", "On 16 measured polarisabilities (of hydrides, halides, three metallocenes and OsO4), ωB97M-V is off by a mean of 0.31 Å³ (3.6%), which passes the limit of 6% that was set beforehand, as do its trends. It had no case like this one, so this counts as unchecked."], "doubts": ["Some of these results are doubtful; see the notes after them."], "vertical_ionisation_energy_eV": {"ωB97M-V": 8.08, "PBE0-D3(BJ)": 8.25, "r²SCAN-D4": 8.51, "B2GP-PLYP-D3(BJ)": 7.92, "CCSD(T)": 7.99}, "Hartree–Fock_orbitals_[binding_eV,kinetic_eV,electrons]": [[6.9, 46.0, 1, "moved to the ionisation energy"], [12.4, 166.6, 1], [13.8, 118.9, 1], [14.3, 112.5, 1], [14.7, 78.9, 2], [14.7, 95.5, 1], [15.7, 79.6, 2], [16.5, 163.8, 1], [16.6, 124.5, 1], [17.5, 52.9, 2], [17.5, 62.9, 2], [17.9, 53.6, 2], [17.9, 78.3, 1], [18.8, 54.9, 2], [19.0, 47.6, 1], [19.2, 176.0, 1], [19.3, 148.2, 1], [19.6, 112.7, 1], [20.4, 132.4, 1], [22.5, 72.9, 3], [22.9, 66.2, 1], [39.6, 105.5, 2], [41.7, 78.1, 4], [68.0, 102.0, 1], [69.6, 102.4, 2], [80.6, 105.0, 2], [82.4, 106.0, 1], [110.5, 55.7, 1], [120.7, 56.7, 1], [309.9, 436.1, 4], [562.7, 794.4, 4], [712.5, 1013.4, 2]], "BEB_cross_section_Å²": {"10 eV": 0.168, "12 eV": 0.336, "15 eV": 0.609, "20 eV": 1.64, "30 eV": 4.26, "50 eV": 7.05, "70 eV": 8.18, "100 eV": 8.68, "200 eV": 7.91, "500 eV": 5.25, "1000 eV": 3.36}, "its_peak": {"eV": 108, "Å²": 8.7}, "BEB_rate_coefficient_for_Maxwellian_electrons_m³_per_s": {"kT = 2 eV": {"value": 1.8e-16, "with_the_methods'_highest_and_lowest_ionisation_energies": [1.4e-16, 2e-16]}, "kT = 3 eV": {"value": 1.2e-15, "with_the_methods'_highest_and_lowest_ionisation_energies": [9.8e-16, 1.2e-15]}, "kT = 5 eV": {"value": 7.2e-15, "with_the_methods'_highest_and_lowest_ionisation_energies": [6.6e-15, 7.4e-15]}, "kT = 10 eV": {"value": 4.3e-14, "with_the_methods'_highest_and_lowest_ionisation_energies": [4.1e-14, 4.3e-14]}}, "on_G₀W₀'s_levels": {"G₀W₀_levels_[binding_eV,kinetic_eV,electrons,make-up]": [[7.7, 104.6, 1, "51% Fe 3d, 20% C 2p"], [8.4, 160.1, 1, "90% Fe 3d"], [9.5, 161.3, 1, "52% Fe 3d, 25% F 2p"], [9.8, 139.4, 1, "56% Fe 3d, 26% F 2p"], [10.6, 179.4, 1, "95% Fe 3d"], [11.1, 137.0, 1, "58% F 2p, 38% Fe 3d"], [11.3, 171.9, 1, "84% Fe 3d"], [12.5, 80.6, 2, "94% F 2p"], [13.1, 88.9, 1, "73% F 2p"], [13.2, 135.0, 1, "58% Fe 3d, 41% F 2p"], [13.4, 90.6, 1, "84% F 2p"], [13.8, 112.9, 1, "62% F 2p, 32% Fe 3d"], [15.6, 54.0, 1, "40% C 2s, 29% C 2p"], [16.0, 80.7, 1, "29% Fe 3d, 26% C 2s"], [16.6, 49.7, 1, "28% O 2p, 28% C 2p"], [16.8, 55.2, 9, "62% O 2p, 29% C 2p"], [19.9, 69.5, 4, "52% O 2p, 21% C 2s"], [33.5, 107.1, 2, "95% F 2s"], [35.9, 79.4, 4, "57% O 2s"], [61.5, 102.5, 3, "99% Fe 3p", "DFT's"], [66.0, 104.2, 3, "99% Fe 3p", "DFT's"], [97.0, 55.6, 1, "98% Fe 3s", "DFT's"], [101.2, 56.3, 1, "98% Fe 3s", "DFT's"], [283.7, 435.4, 4, "99% C 1s", "DFT's"], [526.2, 793.7, 4, "100% O 1s", "DFT's"], [671.1, 1012.9, 2, "100% F 1s", "DFT's"]], "BEB_cross_section_Å²": {"8 eV": 0.0118, "10 eV": 0.176, "12 eV": 0.47, "15 eV": 1.16, "20 eV": 2.88, "30 eV": 6.14, "50 eV": 9.4, "70 eV": 10.7, "100 eV": 11.2, "200 eV": 10.0, "500 eV": 6.61, "1000 eV": 4.21}, "its_peak": {"eV": 104, "Å²": 11.2}, "BEB_rate_coefficient_for_Maxwellian_electrons_m³_per_s": {"kT = 2 eV": 2.7e-16, "kT = 3 eV": 1.8e-15, "kT = 5 eV": 1.1e-14, "kT = 10 eV": 6.2e-14}, "agreement": "Its first level, at 7.75 eV, is 4% below ωB97M-V's vertical ionisation energy. Its peak is 28% above that on Hartree–Fock's levels, and its rate at kT = 3 eV is 59% above theirs."}, "in_ωB97M-V": {"dipole_moment_D": 3.67, "mean_polarisability_Å³": 9.52}, "atoms_in_ωB97X-D3(BJ)_Å": "Fe 0.000 0.000 0.000; F 0.452 -1.747 0.012; C -1.782 0.701 0.275; O -2.848 1.043 0.446; C 1.208 1.486 -0.266; O 1.970 2.309 -0.427", "notes_on_the_results": {"doubts": ["The methods disagree on the spin of FeF(CO)2: the doublet is lower in r²SCAN-D4 and B2GP-PLYP-D3(BJ), by up to 0.37 eV. The relaxed FeF(CO)2 is taken as the quartet in every method.", "In the reference determinant of CCSD(T), FeF(CO)2 is a mixture of spins (⟨S²⟩ is 4.07, against 3.75 for a pure quartet), which makes CCSD(T) and B2GP-PLYP-D3(BJ) less sure."]}, "run_times": ["ωB97X-D3(BJ) relaxations of a neutral species, with its vibrations, and its single points in four functionals and with spin–orbit coupling, and its ions at that structure, its Hartree–Fock orbitals and its dipole in small fields, in PySCF (6 atoms): 1,704 s on 4 vCPUs (AMD EPYC).", "ωB97X-D3(BJ) single points of a neutral and its cation, with the neutral's Hartree–Fock orbitals and G0W0 levels, in PySCF (6 atoms): 63 s on 4 vCPUs (AMD EPYC)."]}